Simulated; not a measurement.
{"formula": "YCo2SiC", "space_group": "Cmcm", "property": "relaxed structure and formation energy", "method": {"name": "r²SCAN", "program": "dft", "known_error": "On alloys and other crystals with few anions or none in our tests, it missed measured formation enthalpies by 0.05 eV per atom and volumes by 1.5% on average. Its competing phases and elements may have used any of our builds. Put on one zero, their energies agreed within 0.13 meV per atom in nine of ten, but about one magnetic run in fifty ended in another state."}, "notes": ["A learned potential took the relaxation's first steps, and DFT finished it. No distortion of lower symmetry was looked for, except any that an order of spins or orbitals brings, so the crystal may be unstable against one.", "The hull is built from a list of measured and predicted phases of these elements, in the same method. Most of those were relaxed by a learned potential and then loosely by DFT, which in a few left the potential's cell as it was.", "In our tests the cohesive energies of 22 transition metals missed by 0.4 eV per atom on average, and a compound carries its elements' errors in proportion.", "The states at the Fermi level are averaged over about 0.1 eV.", "Our list of phases has no other structure of this formula, so none was compared.", "r²SCAN puts the magnetic metals Cr, Fe and Co too low in energy beside many of their compounds, so one that has been made can seem unstable, most of all where that element is among its competing phases. In our tests, the formation energies of CoSb, Co₂P, Zr₂Co, HfCo₂, FeGe, FeSi and Cr₃Si lay about 0.1 to 0.2 eV per atom above measured ones, but those of Pt's alloys with Cr or Fe (CrPt₃, FePt, FePt₃ and Fe₃Pt) lay about as far below."], "values": {"formation_energy_eV_per_atom": -0.555, "energy_above_hull_meV_per_atom": 0, "cohesive_energy_eV_per_atom": 5.73, "band_gap_eV": 0.0, "states_at_fermi_level_per_eV_per_atom": 0.33, "unenhanced_sommerfeld_coefficient_mJ_per_K2_per_mol_of_atoms": 0.79, "density_g_per_cm3": 6.38, "volume_Å3_per_atom": 12.86, "magnetic_order": "none", "dimensions_of_bonding": 3, "is_polar": false, "nearest_neighbours_Å": {"Co–C": 1.74, "Co–Si": 2.34, "Y–C": 2.55}, "neighbours": {"Y": "4 C at 2.55 Å, 3 Si (1 at 2.91 and 2 at 2.95 Å), 10 Co (4 at 2.99, 4 at 3.18 and 2 at 3.23 Å) and 2 Y at 3.50 Å", "Co": "1 C at 1.74 Å, 3 Si (1 at 2.34 and 2 at 2.36 Å), 3 Co (1 at 2.58 and 2 at 2.69 Å) and 5 Y (2 at 2.99, 2 at 3.18 and 1 at 3.23 Å)", "Si": "6 Co (2 at 2.34 and 4 at 2.36 Å) and 3 Y (1 at 2.91 and 2 at 2.95 Å)", "C": "2 Co at 1.74 Å (180° apart) and 4 Y at 2.55 Å [CCo₂Y₄ octahedron, angles 86 to 94°]"}, "shortest_distances_of_other_pairs_Å": {"Si–Si": 3.71}, "lowest_mixture_of_other_formulas": [{"formula": "YCo2Si2", "space_group": "I4/mmm", "share_of_atoms": 0.5, "formation_energy_eV_per_atom": -0.76, "structure_is_from": "the Materials Project"}, {"formula": "YCoC2", "space_group": "Cc", "share_of_atoms": 0.4, "formation_energy_eV_per_atom": -0.387, "structure_is_by_analogy": true}, {"formula": "Co", "share_of_atoms": 0.1}], "energy_above_that_mixture_meV_per_atom": -20}, "structure": {"cell": {"a": 3.712, "b": 10.397, "c": 6.664}, "sites": [["Y", "4c", 0, 0.4479, 0.25], ["Co", "8f", 0, 0.1635, 0.0564], ["Si", "4c", 0, 0.7274, 0.25], ["C", "4a", 0, 0, 0]], "relaxed_in": "r²SCAN", "before_relaxation": {"source": "a calculated one from the Alexandria database", "space_group": "Cmcm", "cell": {"a": 3.718, "b": 10.504, "c": 6.728}, "sites": [["Y", "4c", 0, 0.4489, 0.25], ["Co", "8f", 0, 0.1637, 0.0566], ["Si", "4c", 0, 0.728, 0.25], ["C", "4a", 0, 0, 0]]}}, "notes_on_the_results": {"notes": ["Through its 4 C, Y shares edges with 4 Y, and corners with 4 Y (Y–C–Y 180°). That count leaves out Co and Si.", "The formation energy is relative to hcp Y (ferromagnetic in r²SCAN, unlike the real metal; the moments lower that metal by about 40 meV per Y atom), ferromagnetic fcc Co (lower in r²SCAN than its usual form), diamond Si and graphite.", "The relaxed crystal is itself among the listed phases, one from Alexandria.", "No lower state came from starting with parallel or opposed spins."]}, "run_times": {"relaxation_and_ground_state": ["The learned potential PET-OMat, first guess at the structure, which DFT may not use (10 atoms): 10 s on 4 vCPUs (AMD EPYC).", "r²SCAN single point, 8 runs (10 atoms): from 10 s (72 k-points, spin-polarised) to 34 s (240 k-points, spin-polarised, light settings) on 4 vCPUs (AMD EPYC), summing to 2.5 min.", "r²SCAN single point, 3 runs (spin-polarised, light settings): from 10 s (10 atoms, 240 k-points) to 27 s (20 atoms, 120 k-points) on 16 vCPUs (AMD EPYC), summing to 54 s.", "r²SCAN relaxation, 2 runs (10 atoms): 12 s (300 k-points, 5 steps) and 16 s (750 k-points, 3 steps) on 16 vCPUs (AMD EPYC).", "r²SCAN single point with band energies (10 atoms, 384 k-points, bands at 301 k-points): 14 s on 16 vCPUs (AMD EPYC).", "Together these used 36 vCPU-minutes."]}}